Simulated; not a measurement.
{"formula": "Mo3Cr5", "space_group": "Cmmm", "property": "plasma frequency and Fermi velocity", "method": {"name": "r²SCAN", "program": "The DFT code and BoltzTraP2 26.3.1", "known_error": "In our tests on 28 metals, its plasma frequencies missed the measured ones by 13% in the median and were mostly too high, most of all in the magnets Fe and FeSn, at 1.7 and 2.6 times the measured."}, "notes": ["BoltzTraP2 interpolated the bands from 2880 irreducible k-points. The sums over the Fermi surface are at 300 K, without spin–orbit coupling. The plasma frequency is Drude's, unscreened. All electrons are taken to have one mean free path λ, which isn't calculated. Correlations that make electrons heavier are left out.", "These are the figures of the magnetic order that is given, and can change much with that order.", "The remaining notes are on the crystal's structure and ground state.", "r²SCAN puts the magnetic metals Cr, Fe and Co too low in energy beside many of their compounds, so one that has been made can seem unstable, most of all where that element is among its competing phases.", "r²SCAN can give a metal moments that are too large, or that the real one lacks, and can choose the wrong order.", "r²SCAN's large moments on Cr made several metals' volumes over 5% too large in our tests."], "structure": {"cell": {"a": 3.069, "b": 4.316, "c": 17.213}, "sites": [["Mo", "2a", 0, 0, 0], ["Mo", "4l", 0, 0.5, 0.1319], ["Cr", "2d", 0, 0, 0.5], ["Cr", "4k", 0, 0, 0.2593], ["Cr", "4l", 0, 0.5, 0.3795]], "relaxed_in": "r²SCAN", "starting_structure": "a calculated one from the Alexandria database"}, "values": {"plasma_frequency_eV": 3.51, "rms_fermi_velocity_1e5_m_per_s": 5.6, "resistivity_times_mean_free_path_1e-16_ohm_m2": 23.4, "lowest_plasma_frequency_eV": 2.08, "highest_plasma_frequency_eV": 4.14, "resistivity_times_mean_free_path_along_best_axis_1e-16_ohm_m2": 16.9, "resistivity_times_mean_free_path_along_worst_axis_1e-16_ohm_m2": 67.2}, "ground_state": {"method": "r²SCAN", "program": "dft", "energy_above_hull_meV_per_atom": 64, "magnetic_order": "antiferromagnetic"}, "notes_on_the_results": {"notes": ["The plasma frequency is 4.14 eV along b, 3.94 along a and 2.08 along c, with a root mean square of 3.51. On their own k-mesh, these sums have 0.21 states per eV and atom at the Fermi level.", "The resistivity times λ is 16.9 × 10⁻¹⁶ Ω m² along b, 18.4 along a and 67.2 along c, with a harmonic mean of 23.4."]}, "run_times": {"this_property": ["r²SCAN single point with band energies, 19 runs (16 atoms, 352 k-points, spin-polarised): from 26 s (bands at 180 k-points) to 2.0 min (bands at 360 k-points) on 16 vCPUs, summing to 22 min.", "BoltzTraP2, band interpolation and Boltzmann transport, 5 runs (16 atoms): from 8 s (28 bands, 72 irreducible k-points) to 72 s (34 bands, 2,880 irreducible k-points) on 4 vCPUs (AMD EPYC), summing to 2.0 min.", "Together these used 6.0 vCPU-hours."]}}